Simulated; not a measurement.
{"material": "AlN with Ga on 16.7% of the cation sites and La on 16.7% of the cation sites, stress-free", "wanted": "its permittivity, stiffness and piezoelectric constants", "series": ["AlN with 8 X on cation sites and 8 La on cation sites, in a cell of 48 formula units, stress-free: the element X changes", "AlN with 8 Ga on cation sites and 8 X on cation sites, in a cell of 48 formula units, stress-free: the element X changes", "AlN with n Ga on cation sites and n La on cation sites, in a cell of 48 formula units, stress-free: the number n changes"], "method": "Plane-wave PAW DFT in our DFT code, at 0 K, in a neutral periodic cell of 48 formula units, Al32Ga8La8N48, with a smooth cutoff centred at 570 eV (510 in HSE06). Structures were searched with the learned potential PET-MAD, and relaxed on the forces of r²SCAN+rVV10. The cations are in one fixed quasi-random arrangement. The cell's a and c are relaxed, and it keeps its hexagonal shape. Values in r²SCAN, PBEsol, LDA and HSE06 are each relaxed again in that functional, on its own lattice. Gaps are between the last filled and the first empty level on four k-points that include Γ, after a search for lower electronic states. Optical permittivities and Born charges are by perturbation theory, on k-points that our DFT code refines. The ions' harmonic response, the stiffness and the Berry phases are by finite differences on the k-point (¼, ¼, ¼), and in HSE06 on those four points.", "definitions": "Permittivities are relative and at fixed strain, stiffnesses are at fixed field, and piezoelectric constants are the proper ones. All are those of one domain, with no part from moving walls, hopping defects or a change of phase. Axis 3 is c, from a cation to the anion that it bonds along c, and the tensors are averaged about it. d33f = e33/C33 and e31f = e31 − e33·C13/C33 are a clamped film's, kt² = e33²/(e33² + ε₀·ε33·C33), and the sound speed is the longitudinal one at open circuit. The effective polar frequency is that at which one vibration with all the Born charges' strength would give the ions' part of the permittivity. The shifts are means along axis 3, for a field or a strain along it, and linearity is tested only there. Coordinations are Hoppe's effective ones.", "known_errors": ["Mean errors of r²SCAN+rVV10 against measurements at room temperature, with marks that were set beforehand: undoped wurtzites' stiffness, 5% on 15 values (mark 10%); undoped wurtzites' piezoelectric constants, 17% on 6 values (mark 20%); undoped wurtzites' static permittivity, 8% on 5 values (mark 15%); AlScN's stiffness, 5% on 14 values (mark 10%) and 8% on 6 changes with doping (mark 50%); AlScN's piezoelectric constants e, 10% on 11 values (mark 20%) and 22% on 2 changes with doping (mark 50%); AlScN's piezoelectric constants d, 13% on 7 values (mark 30%); d33 in wurtzite alloys other than AlScN, 57% on 4 values (mark 30%), which misses; their gain in d33, 37% on 6 changes with doping (mark 50%); AlN alloys' coupling, 36% on 7 values (mark 30%) and 65% on 2 changes with doping (mark 50%), which misses; AlN alloys' sound speed, 6% on 5 values (mark 7%) and 20% on 3 changes with doping (mark 50%); AlN alloys' static permittivity, 19% on 8 values (mark 20%); wurtzites' optical permittivity, 12% on 11 values (mark 10%) and 37% on 5 changes with doping (mark 50%), which misses.", "For AlN and its alloys alone, the sizes were off by these amounts: static permittivity −35 to +15% (9 values); constants e −13 to +24% (14 values); constants d −22 to +28% (9 values); coupling −4 to +94% (7 values); stiffness −16 to +14% (19 values); optical permittivity −6 to −3% (3 values).", "Most alloys' measured values are films' or resonators', and laboratories differ by up to about half, so that error may not all be the method's. Strained films, GaN's piezoelectric constants and hosts other than AlN, GaN and ZnO weren't checked against measurements.", "Against denser k-meshes, in three alloys, the semilocal permittivities, stiffnesses and e33 moved by 0.2% at most, and the shears' e by under 2%.", "In 8 polar cells VASP, along our DFT code's patterns of shifts, differed on average by 12.6% in the ions' part of ε33, 1.2% in e33 and 0.3% in C33.", "In 12 nitride alloys, the standard deviation between two or three quasi-random arrangements was 0 to 8% in e33, 1 to 12% in d33f and 0 to 5% in ε33."], "phases": {"wurtzite": {"static_permittivity_33": {"r²SCAN+rVV10": 13.53, "r²SCAN": 13.59, "PBEsol": 14.55, "LDA": 14.24, "HSE06": 13.23}, "static_permittivity_11": {"r²SCAN+rVV10": 11.86, "r²SCAN": 11.87, "PBEsol": 12.6, "LDA": 12.4, "HSE06": 11.46}, "optical_permittivity_33": {"r²SCAN+rVV10": 5.43, "r²SCAN": 5.41, "PBEsol": 5.97, "LDA": 5.88, "HSE06": 5.16}, "optical_permittivity_11": {"r²SCAN+rVV10": 5.38, "r²SCAN": 5.35, "PBEsol": 5.91, "LDA": 5.83, "HSE06": 5.1}, "e33_C_per_m2": {"r²SCAN+rVV10": 1.17, "r²SCAN": 1.11, "PBEsol": 1.24, "LDA": 1.31, "HSE06": 1.15}, "e31_C_per_m2": {"r²SCAN+rVV10": -0.53, "r²SCAN": -0.51, "PBEsol": -0.58, "LDA": -0.6, "HSE06": -0.54}, "e15_C_per_m2": {"r²SCAN+rVV10": -0.52, "r²SCAN": -0.5, "PBEsol": -0.54, "LDA": -0.57, "HSE06": -0.5}, "d33_pm_per_V": {"r²SCAN+rVV10": 5.5, "r²SCAN": 5.3, "PBEsol": 6.6, "LDA": 6.6, "HSE06": 5.5}, "d31_pm_per_V": {"r²SCAN+rVV10": -2.7, "r²SCAN": -2.6, "PBEsol": -3.2, "LDA": -3.2, "HSE06": -2.7}, "d15_pm_per_V": {"r²SCAN+rVV10": -6.8, "r²SCAN": -6.4, "PBEsol": -7.7, "LDA": -7.8, "HSE06": -6.4}, "d33f_pm_per_V": {"r²SCAN+rVV10": 3.79, "r²SCAN": 3.64, "PBEsol": 4.34, "LDA": 4.34, "HSE06": 3.75}, "e31f_C_per_m2": {"r²SCAN+rVV10": -0.91, "r²SCAN": -0.87, "PBEsol": -1.01, "LDA": -1.06, "HSE06": -0.92}, "thickness_coupling_kt2_percent": {"r²SCAN+rVV10": 3.6, "r²SCAN": 3.3, "PBEsol": 4.0, "LDA": 4.3, "HSE06": 3.6}, "C33_GPa": {"r²SCAN+rVV10": 309, "r²SCAN": 306, "PBEsol": 286, "LDA": 302, "HSE06": 307}, "C11_GPa": {"r²SCAN+rVV10": 279, "r²SCAN": 278, "PBEsol": 260, "LDA": 273, "HSE06": 280}, "C12_GPa": {"r²SCAN+rVV10": 126, "r²SCAN": 123, "PBEsol": 121, "LDA": 128, "HSE06": 124}, "C13_GPa": {"r²SCAN+rVV10": 101, "r²SCAN": 99, "PBEsol": 99, "LDA": 105, "HSE06": 101}, "C44_GPa": {"r²SCAN+rVV10": 77, "r²SCAN": 78, "PBEsol": 71, "LDA": 73, "HSE06": 79}, "sound_speed_along_c_km_per_s": {"r²SCAN+rVV10": 8.31, "r²SCAN": 8.29, "PBEsol": 8.03, "LDA": 8.16, "HSE06": 8.3}, "gap_eV": {"r²SCAN+rVV10": 2.5, "r²SCAN": 2.53, "PBEsol": 2.0, "LDA": 2.09, "HSE06": 3.34}, "lattice_constants_A": {"r²SCAN+rVV10": [3.256, 5.215], "r²SCAN": [3.262, 5.224], "PBEsol": [3.26, 5.212], "LDA": [3.233, 5.172], "HSE06": [3.26, 5.211]}, "what_explains_them_in_r²SCAN+rVV10": {"c_over_a": 1.602, "mean_u": 0.382, "least_and_most_buckling_of_a_column_A": [0.07, 0.8], "volume_per_cation_site_A3": 23.94, "density_g_per_cm3": 4.631, "by_element": {"Al": {"coordination": 3.9, "bond_A": 1.914, "bader_charge_e": 2.48, "born_charge_11_33_e": [2.62, 2.73], "shift_against_N_pm_per_MV_per_cm": 0.3, "shift_against_N_pm_per_percent_of_strain": 0.67}, "Ga": {"coordination": 3.9, "bond_A": 1.971, "bader_charge_e": 1.61, "born_charge_11_33_e": [2.63, 2.75], "shift_against_N_pm_per_MV_per_cm": 0.31, "shift_against_N_pm_per_percent_of_strain": 0.77}, "La": {"coordination": 4.1, "bond_A": 2.346, "bader_charge_e": 1.81, "born_charge_11_33_e": [3.87, 3.89], "shift_against_N_pm_per_MV_per_cm": 0.54, "shift_against_N_pm_per_percent_of_strain": 1.94}, "N": {"coordination": 3.5, "bond_A": 1.932, "bader_charge_e": -2.23, "born_charge_11_33_e": [-2.83, -2.93]}}, "largest_shear_stress_that_the_held_shape_leaves_GPa": 1.0, "effective_polar_frequency_11_33_per_cm": [499, 462], "ions'_part_of_the_permittivity_33": {"linear": 8.1, "between fields of ±1 MV/cm": 8.08}, "with_the_ions_clamped": {"e33_C_per_m2": -0.67, "C33_GPa": 396}, "ions'_part_of_e33_C_per_m2": {"linear": 1.84, "between strains of ±0.5%": 1.84}}}}, "changes": {"from": "AlN, stress-free", "the wurtzite phase's static permittivity along c": {"r²SCAN+rVV10": 4.38, "r²SCAN": 4.42, "PBEsol": 4.76, "LDA": 4.71, "HSE06": 4.08, "methods_agree_on_the_sign": "yes"}, "the wurtzite phase's e33, in C/m²": {"r²SCAN+rVV10": -0.34, "r²SCAN": -0.35, "PBEsol": -0.35, "LDA": -0.33, "HSE06": -0.38, "methods_agree_on_the_sign": "yes"}, "the wurtzite phase's d33 with its plane clamped, in pm/V": {"r²SCAN+rVV10": -0.13, "r²SCAN": -0.17, "PBEsol": -0.14, "LDA": -0.09, "HSE06": -0.27, "methods_agree_on_the_sign": "yes"}, "the wurtzite phase's thickness coupling kt², in %": {"r²SCAN+rVV10": -3.2, "r²SCAN": -3.1, "PBEsol": -3.6, "LDA": -3.6, "HSE06": -3.5, "methods_agree_on_the_sign": "yes"}, "the wurtzite phase's C33, in GPa": {"r²SCAN+rVV10": -75, "r²SCAN": -78, "PBEsol": -68, "LDA": -69, "HSE06": -74, "methods_agree_on_the_sign": "yes"}}, "r²SCAN+rVV10_structure_of_the_wurtzite_phase": {"cell_A": [[9.768, 0.0, 0.0], [0.0, 11.279, 0.0], [0.0, 0.0, 10.43]], "fractional_positions": {"Al": "0.9952 0.0158 0.9970; 0.1704 0.2389 0.9950; 0.9970 0.1607 0.2439; 0.9935 0.0149 0.4996; 0.1535 0.2453 0.4953; 0.0006 0.1664 0.7487; 0.1709 0.4082 0.7525; 0.9991 0.6782 0.2709; 0.1647 0.9444 0.2597; 0.9917 0.4931 0.5203; 0.9891 0.6668 0.7511; 0.1644 0.9299 0.7570; 0.3346 0.1696 0.2585; 0.5171 0.3945 0.2486; 0.5184 0.2463 0.4895; 0.3393 0.4880 0.9923; 0.4989 0.7578 0.9877; 0.4994 0.9299 0.2483; 0.5074 0.7599 0.5162; 0.5006 0.9203 0.7476; 0.8291 0.2339 0.9865; 0.6767 0.1520 0.2577; 0.6742 0.9950 0.4982; 0.8321 0.2433 0.5119; 0.6747 0.1546 0.7409; 0.8201 0.4049 0.7372; 0.6571 0.5021 0.9812; 0.8461 0.9187 0.2472; 0.6743 0.5032 0.5189; 0.8274 0.7492 0.5124; 0.6653 0.6716 0.7487; 0.8356 0.9184 0.7482", "Ga": "0.1740 0.4050 0.2459; 0.3341 0.0044 0.9996; 0.3417 0.0183 0.5002; 0.3311 0.1665 0.7418; 0.5006 0.4195 0.7470; 0.3317 0.6674 0.7694; 0.6716 0.9899 0.9995; 0.8207 0.7562 0.9945", "La": "0.9894 0.4773 0.9882; 0.1349 0.7639 0.0079; 0.1635 0.7744 0.5028; 0.5155 0.2523 0.9985; 0.3227 0.6598 0.2238; 0.3400 0.4864 0.4926; 0.8505 0.4122 0.2692; 0.6594 0.6711 0.2503", "N": "0.0010 0.0051 0.1823; 0.1620 0.2385 0.1847; 0.9868 0.1720 0.4325; 0.1271 0.4013 0.4321; 0.9988 0.0029 0.6859; 0.1604 0.2495 0.6804; 0.0008 0.1753 0.9337; 0.1965 0.3929 0.9301; 0.0534 0.5360 0.1962; 0.1419 0.7832 0.2582; 0.9653 0.6469 0.4472; 0.1651 0.9728 0.4354; 0.0022 0.4955 0.7065; 0.1584 0.7571 0.7391; 0.9593 0.6626 0.9219; 0.1583 0.9517 0.9329; 0.3339 0.0102 0.1941; 0.5111 0.2296 0.2260; 0.3357 0.1880 0.4432; 0.5504 0.4051 0.4271; 0.3341 0.9963 0.6875; 0.5091 0.2469 0.6841; 0.3187 0.1591 0.9272; 0.4983 0.4404 0.9231; 0.3516 0.4502 0.1797; 0.4959 0.7873 0.1624; 0.3637 0.6829 0.4418; 0.5079 0.9218 0.4380; 0.3243 0.5020 0.7092; 0.4988 0.7561 0.7008; 0.3443 0.6565 0.9595; 0.4978 0.9189 0.9299; 0.6745 0.9939 0.1948; 0.8320 0.2245 0.1736; 0.6794 0.1570 0.4445; 0.8304 0.4103 0.4929; 0.6686 0.9926 0.6825; 0.8356 0.2385 0.6904; 0.6934 0.1390 0.9180; 0.7865 0.3872 0.9191; 0.6542 0.4788 0.1600; 0.8606 0.7622 0.1802; 0.6646 0.6694 0.4788; 0.8418 0.9125 0.4386; 0.6658 0.5068 0.6967; 0.8329 0.7555 0.6930; 0.6585 0.6711 0.9379; 0.8437 0.9191 0.9341"}}, "run_times": ["one phase's search with PET-MAD, and its r²SCAN+rVV10 relaxations in our DFT code, 2 runs (96 atoms): 198 to 325 s each on 4 vCPUs (AMD EPYC).", "r²SCAN+rVV10 relaxations and responses to fields and strains, for 1 phase, in our DFT code (96 atoms): 1,379 s on 16 vCPUs (Intel Xeon 6975P-C).", "the phases relaxed again in r²SCAN, in our DFT code, with steps from PET-MAD (96 atoms): 40 s on 8 vCPUs (Intel Xeon).", "r²SCAN relaxations and responses to fields and strains, for 1 phase, in our DFT code (96 atoms): 729 s on 16 vCPUs (Intel Xeon).", "the phases relaxed again in PBEsol, in our DFT code, with steps from PET-MAD (96 atoms): 75 s on 8 vCPUs (Intel Xeon).", "PBEsol relaxations and responses to fields and strains, for 1 phase, in our DFT code (96 atoms): 750 s on 16 vCPUs (AMD EPYC 9755).", "the phases relaxed again in LDA, in our DFT code, with steps from PET-MAD (96 atoms): 41 s on 8 vCPUs (Intel Xeon).", "LDA relaxations and responses to fields and strains, for 1 phase, in our DFT code (96 atoms): 832 s on 16 vCPUs (Intel Xeon).", "HSE06 relaxations and responses to fields and strains, for 1 phase, in our DFT code (96 atoms): 18,345 s on 16 vCPUs (Intel Xeon)."]}